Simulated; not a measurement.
{"step": "CCHCHCC* → CHCHCC* + C*", "face": "β-Mo₂N(001)", "about": "Part of a network of reactions for the thermal atomic layer deposition of Mo2N on itself. The slab was cut from the crystal at rev-vdW-DF2's lattice (a = 4.244, c = 7.987 Å), and is 10.3 Å thick, with its lowest 67% of atoms held and Mo and N outermost. In rev-vdW-DF2 it had the lowest surface energy of 12 endings with the film's own formula, of 8 low-index faces that aren't polar, each in its smallest cell. In rev-vdW-DF2's tests of this slab with Cl, CO and an adatom, a finer k-mesh than the energies' moved an energy of adsorption by up to 0.03 eV (1.3%), a wider cell (where the site was the same) by 0.01 eV (0.4%), and more held layers by 0.01 eV (0.6%), where the percentages are of those energies' mean size. In rev-vdW-DF2 3.5% of the bulk crystal's phonon modes are imaginary, down to 125i cm⁻¹, so it may distort, though this slab didn't. By that functional's static energies this ending would take up more N wherever the film is stable, so a lone fragment here binds to a face that would probably be partly covered. Vibrations are taken on a rigid slab, so by the reduced mass the stretch of a bond to one of its N, other than H's, can be a quarter or more too low. The film is taken to be this form of the crystal, though it may grow in another, or be amorphous.", "method": "Plane-wave PAW DFT in our DFT code. rev-vdW-DF2 made the structures and vibrations, from starts that learned potentials proposed, and r²SCAN+rVV10, optB88-vdW and RPBE are single points on those structures. optB88-vdW is close kin to rev-vdW-DF2, so their agreement shows little, and RPBE has no dispersion, so it binds large fragments too weakly. A star marks what is adsorbed. Each fragment is alone in its cell on a clean face, where a film that grows is crowded and rough. Energies are electronic, with no zero-point energy unless they say so. The slab is Mo72N36, with its lowest 72 atoms held, in a cell of 1.08 nm² by 27.5 Å, with a dipole correction. Its k-mesh is 2×2 shifted for structures and 3×3 shifted for energies, which are extrapolated from a Gaussian smearing of 0.2 eV. Each energy had a search for lower electronic states. rev-vdW-DF2's also tested for a magnet, and the other methods have spin only where it found one. Wavenumbers are with the slab held still, so by the reduced mass the stretch of a bond to one of its atoms is too low, by up to about half where that atom is much the lighter. Reactants and products are each at their lowest found, and apart, from runs that aren't among those timed here. Atoms count as bonded within 1.22 times the sum of their covalent radii plus 0.1 Å, and hollows of different stacking aren't told apart.", "search": "The learned potential PET-MAD began 18 scans and 40 guesses with the bonds half made, and refined the lowest, which it also tried at 24 other places. Another learned potential climbed from 32 copies of the lowest tops. DFT tried 3 of the lowest paths, and a lower one may exist. Moves between sites and conformers are taken to be faster than the step. One calculator jumped between all these structures, which is the likely cause of any warning on its trajectory's energy.", "known_errors": ["Against 15 barriers of small molecules on Ru, Rh, Ir and NiAl, derived from measurements (three are those of functionals that match molecular beams, one of them RPBE), the mean absolute error was 0.41 eV (46% of the mean size) in rev-vdW-DF2, 0.50 (55%) in r²SCAN+rVV10, 0.35 (39%) in optB88-vdW and 0.16 (18%) in RPBE. On average rev-vdW-DF2 put the 7 from the gas 0.56 eV (77%) too low, the 5 splittings on the surface 0.29 eV (31%) too low and the 3 recombinations 0.28 eV (22%) too high. In rev-vdW-DF2, 29 differences between them of over 0.2 eV (0.87 on average) were 58% off, and 86% had the right sign. So rev-vdW-DF2 missed our pass mark (0.2 eV and 25%, with differences under 50% off and 85% right in sign). RPBE met it. Trends between faces are barely tested. No measured case had a halogen, a precursor or a large ligand, or was on Mo or a silicide.", "A random 162 steps were searched again on PET-MAD alone, about three times as hard and from another seed. In rev-vdW-DF2 its top was over 0.1 eV lower (about 14% of a typical barrier) in 24, and that much higher in 11. Only 10 of the lower ones were converged saddles that lead to the products, and those were at most 0.5 eV lower.", "As a test of the program alone, VASP made r²SCAN+rVV10 single points on the same structures for 1099 steps of smaller fragments without spin. Its barriers differed from our DFT code's by a mean 0.004 eV (0.6% of their mean size), and by at most 0.03."], "outcome": "The top is a saddle that was converged on DFT's forces, with a negative curvature along its mode. DFT relaxations from its two sides gave the structures before and after it. Those could stop at 0.05 eV/Å, so either may be a shelf and no true minimum.", "top_above_the_reactants_eV": {"rev-vdW-DF2": 0.8, "r²SCAN+rVV10": 0.77, "optB88-vdW": 0.94, "RPBE": 1.02, "range": "0.25 eV, 28% of their mean size (0.17 eV without RPBE)"}, "reaction_energy_eV": {"rev-vdW-DF2": -0.51, "r²SCAN+rVV10": -0.61, "optB88-vdW": -0.43, "RPBE": -0.31, "range": "0.30 eV, 65% of their mean size (0.18 eV without RPBE)", "signs": "agree"}, "rates": {"about": "By transition-state theory, at kT/h over the highest in free energy of the top and the two sides, with no tunnelling, diffusion or count of equivalent paths. Where two fragments meet, a constant is per site, and is to be multiplied by both coverages. The adsorbate's atoms vibrate harmonically on a rigid slab, with imaginary modes and those under 50 cm⁻¹ raised to that, which understates the entropy of what is loosely bound.", "°C": [200, 300, 400], "forward": {"rev-vdW-DF2_zero_point_change_to_the_top_eV": -0.05, "rev-vdW-DF2_prefactor_over_the_top_at_300_°C_per_s": "1.4e+12", "log10_rate_constant_per_s": {"rev-vdW-DF2": [4.2, 5.6, 6.6], "r²SCAN+rVV10": [4.5, 5.9, 6.8], "optB88-vdW": [2.7, 4.3, 5.5], "RPBE": [1.8, 3.6, 4.9], "range": [2.7, 2.3, 1.9], "range_without_RPBE": [1.8, 1.6, 1.3]}}, "backward": {"rev-vdW-DF2_zero_point_change_to_the_top_eV": -0.02, "rev-vdW-DF2_prefactor_over_the_top_at_300_°C_per_s": "5.2e+12", "log10_rate_constant_per_s": {"rev-vdW-DF2": [-1.1, 1.3, 3.0], "r²SCAN+rVV10": [-1.8, 0.8, 2.6], "optB88-vdW": [-1.7, 0.8, 2.6], "RPBE": [-1.4, 1.1, 2.9], "range": [0.7, 0.5, 0.4], "range_without_RPBE": [0.7, 0.5, 0.4]}}}, "in_rev-vdW-DF2": {"apart": {"CCHCHCC*": "C to 4 Mo (×2); C to 1 Mo", "C*": "C to 5 Mo", "CHCHCC*": "C to 4 Mo; C to 2 Mo (×2); C to 1 Mo"}, "along_the_path": {"before": {"eV_against_the_top_on_the_structures_mesh": -0.45, "parting_C5–C7_Å": 1.46, "bonded": "C to 4 Mo (×2); C to 2 Mo; C to 1 Mo (×2)"}, "top": {"eV_against_the_top_on_the_structures_mesh": 0.0, "parting_C5–C7_Å": 1.87, "bonded": "C to 4 Mo; C to 2 Mo (×2); C to 1 Mo; C to 5 Mo"}, "after": {"eV_against_the_top_on_the_structures_mesh": -0.26, "parting_C5–C7_Å": 2.44, "bonded": "C to 4 Mo; C to 2 Mo (×2); C to 1 Mo; C to 5 Mo"}}, "at_the_top": {"bonds_to_the_slab_Å": {"C1–Mo(s)": [2.16, 2.28, 2.31, 2.32], "C2–Mo(s)": [2.13, 2.21], "C3–Mo(s)": [2.21], "C5–Mo(s)": [2.17, 2.55], "C7–Mo(s)": [2.12, 2.12, 2.14, 2.18, 2.26]}, "own_bonds_Å": {"C1–C2": 1.4, "C2–C3": 1.46, "C3–H4": 1.1, "C3–C5": 1.49, "C5–H6": 1.1, "C5–C7": 1.87}, "bader_charge_e": -2.61, "bader_charges_e": {"C1": -0.76, "C2": -0.36, "C3": -0.18, "H4": 0.04, "C5": -0.24, "H6": 0.04, "C7": -1.15}, "work_function_eV": {"clean": 4.15, "with_it": 4.19}, "d_band_centre_of_the_bonded_atoms_when_clean_eV": -0.31, "largest_move_of_a_slab_atom_Å": 0.35, "wavenumbers_cm-1": "253i 251 313 334 362 402 430 505 524 542 603 639 736 848 929 1061 1167 1266 1306 2982 3005", "structure_Å": "C1 0.00 0.00 0.82; C2 0.01 -1.28 1.39; C3 1.17 -1.97 1.95; H4 1.67 -1.44 2.77; C5 1.77 -3.27 1.57; H6 2.50 -3.59 2.33; C7 3.01 -3.02 0.18; Mo(s) -1.30 -1.57 -0.26; Mo(s) 1.46 1.40 -0.23; Mo(s) -1.33 1.32 -0.24; Mo(s) 1.60 -1.38 -0.13; Mo(s) 1.50 -4.48 -0.22; Mo(s) 3.03 -3.13 -2.07; Mo(s) 4.57 -1.64 -0.24; Mo(s) 4.46 -4.50 -0.27"}}, "run_times": ["a search for a fragment's poses with the learned potential PET-MAD (115 atoms): 813 s on 16 vCPUs (AMD EPYC).", "a search for a step's saddles with the learned potential PET-MAD (115 atoms): 1,242 s on 16 vCPUs (Intel Xeon).", "rev-vdW-DF2 search for a saddle and its ends in our DFT code, with the learned potential PET-MAD choosing the steps, 2 runs (115 atoms): 947 to 1,005 s each on 16 vCPUs (AMD EPYC, Intel Xeon).", "rev-vdW-DF2 relaxation of a slab in our DFT code (108 atoms): 56 s on 16 vCPUs (AMD EPYC).", "rev-vdW-DF2 single point on a slab in our DFT code, with a search for lower electronic states, 3 runs (108 to 115 atoms): 31 to 1,487 s each on 16 vCPUs (AMD EPYC, Intel Xeon).", "r²SCAN+rVV10 single point on a slab in our DFT code, with a search for lower electronic states, 2 runs (108 to 115 atoms): 189 to 227 s each on 16 vCPUs (AMD EPYC).", "optB88-vdW single point on a slab in our DFT code, with a search for lower electronic states, 2 runs (108 to 115 atoms): 66 to 95 s each on 16 vCPUs (AMD EPYC, Intel Xeon).", "RPBE single point on a slab in our DFT code, with a search for lower electronic states, 2 runs (108 to 115 atoms): 65 to 122 s each on 16 vCPUs (AMD EPYC, Intel Xeon).", "searches for saddles and their ends with a learned potential, and not DFT (115 atoms): 25 s on one shared H100.", "rev-vdW-DF2 force constants of an adsorbate by finite differences in our DFT code, 2 runs (115 atoms): 388 to 477 s each on 16 vCPUs (AMD EPYC)."]}